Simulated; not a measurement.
{"formula": "ZnO", "space_group": "P6_3mc", "property": "point defect", "of": {"defect": "Pm on Zn's site", "site": ["Zn", "2b", "1/3", "2/3", 0.1665]}, "method": {"name": "HSE06 supercell at one k-point, with the atoms held where r²SCAN left them after a search in PBEsol, and corrected for its size, with the 4f electrons of Pm held in the core, as many as Pm³⁺ has", "program": "VASP 6.6.1, with our DFT code for the band gap and the permittivities, and pydefect 0.10.1 for the correction", "known_error": "This sort of defect wasn't checked systematically, but donors' levels deeper than 0.1 eV were 0.3 eV from measured ones on average, and anion vacancies' 0.5 eV; any level at which the 4f shell of Pm gains or loses an electron is missing, and so is any charge that needs one."}, "notes": ["Only the nearest neighbours are listed, so longer bonds may be left out.", "The remaining notes are on the crystal's structure and ground state.", "A crystal with this formula and space group has been made, but this one began from another, predicted structure, and needn't have the same arrangement of atoms.", "The gap of an oxide of Zn, Cd, In or tetravalent Sn in r²SCAN is often half the real one."], "caution": "Some of these results are doubtful; see the notes after them.", "values": {"host_band_gap_eV": 2.44, "stable_charges": [1, 0], "transition_levels": [{"charges": "+1/0", "above_valence_band_eV": 2.41, "below_conduction_band_eV": 0.03, "kind": "shallow donor"}]}, "structure": {"cell": {"a": 3.224, "c": 15.732}, "sites": [["Zn", "2a", 0, 0, 0], ["Zn", "2b", "1/3", "2/3", 0.1665], ["Zn", "2b", "1/3", "2/3", 0.8333], ["O", "2a", 0, 0, 0.1252], ["O", "2b", "1/3", "2/3", 0.292], ["O", "2b", "1/3", "2/3", 0.9588]], "relaxed_in": "r²SCAN", "starting_structure": "a calculated one from the Open Quantum Materials Database"}, "ground_state": {"method": "r²SCAN", "program": "our DFT code", "energy_above_hull_meV_per_atom": 6, "magnetic_order": "none"}, "notes_on_the_results": {"notes": ["Charges from +1 to −1 were calculated, in a supercell of 108 atoms whose images lie 9.7 Å apart. There, at one mean-value k-point, away from Γ, VASP relaxed eleven defect structures with PBEsol, and then, with r²SCAN, the best at each charge that the defect held. A relaxation stops, often at its first step in the second functional, once it is predicted to gain under 4 meV more in the first or 8 meV in the second, and that gain is counted. One that runs out of steps may have up to 50 meV left. The size correction (after Kumagai and Oba) uses a static permittivity of 9.1 to 9.4 by axis. Of three sites it is on the one that is lowest at a charge of +1, by 0.07 and 0.10 eV in PBEsol. Its other charges were started only there, and on another site its levels may differ.", "VASP then ran HSE06 on two of the defect's structures and on the perfect cell, with the atoms held. Those are the states that were stable in r²SCAN or might become so, and the hybrid hasn't tested any other charge. The valence-band top is the perfect cell's highest level, moved by r²SCAN's step from its k-point to the true top, and the gap of 2.4 eV is HSE06's by our DFT code.", "As the Fermi level rises through the gap, the defect's charge goes from +1 to 0. (+1/0) is shallow: no deeper state of its electron was found, and a hydrogen-like model with a calculated band mass of 0.2 free-electron masses binds it by roughly 0.032 eV. No negative state was found to be stable in the gap.", "Counting from the valence-band top, the study from r²SCAN's energies, in the same gap, has (+1/0) shallow, about 0.032 eV from the conduction-band bottom by a hydrogen-like model.", "At a charge of +1, it has 4 O at 2.18 to 2.21 Å, where Zn had 4 O at 1.97 Å.", "In HSE06 some of the charge is in a band at a charge of 0, so that state is left out.", "The 4f electrons of Pm are held in the core, so any band edge, level or trapping that they would bring is left out. At a charge of −1 the extra electrons spread widely from each of the search's usual starting structures that settled in PBEsol, whose conduction band lies too low. So three distorted starting structures were relaxed again at a k-point where that band lies 0.88 eV higher. None gave a settled structure with those electrons localised in the gap. A DX centre isn't ruled out.", "These further numbers aren't settled. A state at a charge of 0 isn't counted, since some of the charge is in a band. If it is counted, then by HSE06's own states, at +1 and 0, (+1/0) lies 0.68 eV inside the conduction band. The energy of so spread an electron depends on the cell. At its one k-point, the perfect crystal's lowest empty level lies 1.04 eV above the conduction-band bottom, and the electron gains up to 0.10 eV by exchange with itself.", "A shallow level's depth isn't the hybrid's own, since the model takes its mass and permittivity from the study in r²SCAN. HSE06 often makes so wide a gap too narrow, by a few tenths of an eV or, in the widest, by over 2 eV, so levels may lie further from one edge or both than is given, and one just inside the true gap may be missed.", "The remaining notes are on the crystal's structure and ground state.", "The crystal lies 6 meV per atom above another structure of this formula, a measured one (COD 2300450) in space group P6_3mc too but with its atoms arranged differently."]}, "run_times": {"this_property": ["Our DFT code, r²SCAN single point (12 atoms, 98 k-points): 8 s on 4 vCPUs (AMD EPYC).", "Our DFT code, HSE06 single point (12 atoms, 162 k-points): 40 s on 16 vCPUs (AMD EPYC).", "Our DFT code, r²SCAN single point with band energies (12 atoms, 162 k-points, bands at 4 k-points): 9 s on 4 vCPUs (AMD EPYC).", "Our DFT code, r²SCAN DFPT Γ-point phonons, permittivity and Born charges with their ground state (12 atoms, 200 k-points, 675-point k-mesh for the density and further k-points of its own for the field's response): 90 s on 16 vCPUs (AMD EPYC).", "pydefect, finite-size charge corrections, 11 runs: 3 to 4 s each on 4 vCPUs (AMD EPYC), summing to 35 s.", "Its runs, timed or not, include those on the perfect crystal, and the semilocal search for the defect's structures."]}}